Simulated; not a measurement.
{"fragment": "Ru(CO)", "formula": "RuCO", "covered_by": "SiCl*, 8 in the cell, or 8.2 a nm²", "face": "CsCl-type RuSi(110)", "about": "Part of a network of reactions for the thermal atomic layer deposition of RuSi on itself. The slab was cut from the crystal at rev-vdW-DF2's lattice (a = 2.931 Å), and is 6.3 Å thick, with its lowest 50% of atoms held and Ru and Si outermost. In rev-vdW-DF2 it had the lowest surface energy of 8 endings of 5 low-index faces that aren't polar, each in its smallest cell, at chemical potentials midway between those of the film's equilibria with its two neighbouring solids. In rev-vdW-DF2's tests of this slab with Cl, CO and an adatom, a finer k-mesh than the energies' moved an energy of adsorption by up to 0.03 eV (1.5%), a wider cell (where the site was the same) by 0.02 eV (1.1%), and more held layers by 0.04 eV (2.2%), where the percentages are of those energies' mean size. The film is taken to be this form of the crystal, though it may grow in another, or be amorphous.", "method": "Plane-wave PAW DFT in our DFT code. rev-vdW-DF2 made the structures and vibrations, from starts that learned potentials proposed, and r²SCAN+rVV10, optB88-vdW and RPBE are single points on those structures. optB88-vdW is close kin to rev-vdW-DF2, so their agreement shows little. RPBE has no dispersion, so it binds large fragments too weakly, to the slab and to each other. A star marks what is adsorbed. Energies are electronic, with no zero-point energy unless they say so. PET-MAD ran with D3 dispersion. The slab is Ru32Si32, with its lowest 32 atoms held, in a cell of 0.97 nm² by 25 Å, with a dipole correction. Its k-mesh is 2×2 shifted for structures and 3×3 for energies, which are extrapolated from a Gaussian smearing of 0.2 eV. Each energy had a search for lower electronic states. rev-vdW-DF2's also tested for a magnet, and the other methods have spin only where it found one. In a bond or a structure the slab's atoms are marked (s) and the layer's (l), and z is from the slab's highest atom under the layer alone. Atoms count as bonded within 1.22 times the sum of their covalent radii plus 0.1 Å, and hollows of different stacking aren't told apart. Wavenumbers are with the slab held still, so by the reduced mass the stretch of a bond to one of its atoms is too low, by up to about half where that atom is much the lighter. The layer is held still too, so the stretch of a heavy atom's bond to one of its light atoms can be several times too low. The layer's copies are spectators, and whatever the equation names is added to them. Every structure has that same count, which stay whole on the slab but are arranged anew, and its energy is taken against the layer alone, as its own search arranged it, which needn't be the lowest way. What is added can squeeze the spectators into the rest of a small cell, which can cost more than on a wide face at this coverage. Only a metal atom that is added, bare or in a complex, may bond to spectators, and not if one of its ligands is their like. Any other bond to one counts as another species, and so as another step. Whether such a layer would form, or last at a process's temperature, isn't tested here.", "the_layer_alone_in_rev-vdW-DF2": {"copies_by_their_bonds": {"Si to 2 Ru and 1 Si": 7, "Si to 1 Ru and 1 Si": 1}, "contacts_of_bonding_length_between_copies": {"Si–Si": 4, "Cl–Si": 1}}, "known_errors": ["Against 9 binding energies of H, O and small molecules on Ru, Rh and Ir, derived from measurements, the mean absolute error was 0.33 eV (29% of the mean size) in rev-vdW-DF2, 0.49 (43%) in r²SCAN+rVV10, 0.33 (29%) in optB88-vdW and 0.29 (25%) in RPBE. In rev-vdW-DF2, all of them were too strong. RPBE's error is mostly that of NH₃ and two alkanes, which it binds too weakly or not at all. In rev-vdW-DF2, 7 differences between them of over 0.2 eV (0.61 on average) were 25% off, and 100% had the right sign. So rev-vdW-DF2 missed our pass mark (0.2 eV and 25%, with differences under 50% off and 85% right in sign). Trends between faces are barely tested. No measured case had a halogen, a precursor or a large ligand, or was on Mo or a compound.", "In all 26 whole reactions that were checked against tabulated enthalpies (of metal halides, carbonyls and RuO₄), all four methods put the way from the gaseous precursor to the film too far uphill, by a mean 1.6 to 1.9 eV a molecule (47% to 57% of the mean size). Their spread doesn't show this error, and how it's shared among the steps is unknown.", "That check is of clean faces. Among spectators only two values were checked, water's binding among O on Ru and CO's barrier to burning among O on Rh (with 0.44 of a layer, against the measured 0.5), and the mean absolute error was 0.18 eV (20% of the mean size) in rev-vdW-DF2, 0.33 (37%) in r²SCAN+rVV10, 0.18 (21%) in optB88-vdW and 0.27 (30%) in RPBE. These are too few for a pass.", "A lower arrangement may exist. A fragment that is no step's reactant has seldom had such a start.", "Of 161 random states and tops on covered faces, a search twice as long from another seed found one lower by over 0.1 eV for 29 (18%), by 1.12 eV at most, and only a higher one for 25. It found one for 1 of the 2 that had none.", "In 14 random cases with no spin in the narrower cells, VASP's r²SCAN+rVV10 gave the saddles' heights over their two ends within 0.008 eV of this program's on average (1.0% of their mean size), and 0.04 eV at worst."], "search": "The learned potential PET-MAD relaxed 72 starts, and then 48 changes to the lowest. Some were set aside, as a spectator broke up (29 starts); a spectator rose out of contact with the slab (8 starts). Another learned potential relaxed the lowest again. DFT relaxed 3 of the proposed structures.", "reaction": "Ru(solid) + CH4(g) + H2O(g) → Ru(CO)* + 3 H2(g)", "its_energy_eV": {"covered": {"rev-vdW-DF2": -0.79, "r²SCAN+rVV10": -0.77, "optB88-vdW": -0.68, "RPBE": -0.36, "range": "0.43 eV, 66% of their mean size (0.11 eV without RPBE)", "signs": "agree"}, "clean": {"rev-vdW-DF2": 2.59, "r²SCAN+rVV10": 2.72, "optB88-vdW": 2.42, "RPBE": 2.67}}, "rise_from_the_clean_face_eV": {"rev-vdW-DF2": -3.38, "r²SCAN+rVV10": -3.49, "optB88-vdW": -3.1, "RPBE": -3.02, "range": "0.47 eV, 14% of their mean size (0.39 eV without RPBE)", "signs": "agree"}, "in_rev-vdW-DF2": {"bonded": "Ru to 2 Ru and 2 Si; Ru to a spectator's Si (×4)", "bonded_on_the_clean_face": "Ru to 2 Ru and 2 Si", "bonds_to_the_slab_Å": {"Ru1–Si(s)": [2.54, 2.54], "Ru1–Ru(s)": [2.92, 2.92]}, "own_bonds_Å": {"Ru1–C2": 1.91, "C2–O3": 1.15}, "bader_charge_e": -0.71, "bader_charges_e": {"Ru1": -0.57, "C2": 0.94, "O3": -1.08}, "work_function_eV": {"the_layer_alone": 5.03, "with_it": 5.44}, "wavenumbers_cm-1": "58 70 177 195 230 424 453 478 2022", "to_the_nearest_spectators_Å": ["Ru1–Si(l) 2.42", "Ru1–Si(l) 2.42", "Ru1–Si(l) 2.43", "Ru1–Si(l) 2.43"], "structure_Å": "Ru1 0.00 0.00 1.89; C2 0.01 0.00 3.80; O3 0.02 0.00 4.95; Si(s) -0.86 -1.21 -0.17; Si(s) 0.85 1.21 -0.17; Ru(s) -1.74 1.22 -0.13; Ru(s) 1.73 -1.22 -0.13; Si(l) 2.42 0.17 1.83; Si(l) -2.42 -0.17 1.83; Si(l) -0.67 2.33 1.82; Si(l) 0.67 -2.33 1.82"}, "doubts": ["Some of these results are doubtful; see the notes after them."], "notes_on_the_results": {"doubts": ["The layer itself may not last. In rev-vdW-DF2 a structure of it in which a copy broke up lay 0.77 eV lower, and was set aside."]}, "run_times": ["a search for a fragment's layers with the learned potential PET-MAD (96 atoms): 2,830 s on 16 vCPUs (AMD EPYC).", "anneals by molecular dynamics, and relaxations with a learned potential, and not DFT (80 atoms): 96 s on one shared H100.", "relaxations with a learned potential, and not DFT, 2 runs (80 to 83 atoms): 1 to 2 s each on one shared H100.", "rev-vdW-DF2 relaxation of a slab in our DFT code, 8 runs (80 to 83 atoms): 60 to 259 s each on 16 vCPUs (AMD EPYC).", "rev-vdW-DF2 single point on a slab in our DFT code, with a search for lower electronic states, 3 runs (80 to 83 atoms): 38 to 341 s each on 16 vCPUs (AMD EPYC, Intel Xeon).", "a search for a fragment's poses with the learned potential PET-MAD (67 atoms): 320 s on 16 vCPUs (AMD EPYC).", "a search for a fragment's poses among spectators with the learned potential PET-MAD (83 atoms): 824 s on 16 vCPUs (Intel Xeon).", "r²SCAN+rVV10 single point on a slab in our DFT code, with a search for lower electronic states, 2 runs (80 to 83 atoms): 109 to 137 s each on 16 vCPUs (AMD EPYC).", "optB88-vdW single point on a slab in our DFT code, with a search for lower electronic states, 2 runs (80 to 83 atoms): 39 to 49 s each on 16 vCPUs (AMD EPYC).", "RPBE single point on a slab in our DFT code, with a search for lower electronic states, 2 runs (80 to 83 atoms): 34 to 42 s each on 16 vCPUs (AMD EPYC).", "rev-vdW-DF2 force constants of an adsorbate by finite differences in our DFT code (83 atoms): 553 s on 16 vCPUs (Intel Xeon)."]}